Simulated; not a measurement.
{"formula": "Eu2ThH8", "space_group": "Immm", "property": "magnetic ordering temperature, exchange couplings and magnons", "method": {"name": "r²SCAN+U (U = 5.4 eV on Eu) linear response, with a classical Monte Carlo", "program": "The DFT code and UppASD 6.0.2", "known_error": "It gave 0.5 to 2.9 times the measured one, and came within a quarter for none."}, "notes": ["These values belong to the calculated collinear order, which may well not be the real one, and another order would have others.", "The spins are turned slightly, with all the electrons free to relax, and the energy is mapped on E = −Σ J e·e over pairs of unit vectors, so a positive J favours parallel spins.", "The model leaves out anisotropy, which can hold a collinear order against a small gain.", "The Curie–Weiss temperature is much rougher than an ordering temperature, and can have the wrong sign where couplings compete.", "A coupling's neighbours are the number of such pairs that an atom of its first site has, on average.", "With the same couplings, quantum spins S would have mean-field and Curie–Weiss temperatures (S + 1)/S times as large as these classical ones.", "The model leaves out the spins' dipolar energy, which matters where they order at a few kelvin.", "With a U the couplings and magnons may still be too strong. Classical spins order too low, which can hide that in the temperature.", "The values leave out spin–orbit coupling.", "The remaining notes are on the crystal's structure and ground state.", "r²SCAN can make the volume of a compound of divalent Eu 5% too small.", "r²SCAN puts europium's filled 4f states too high, so the real gap may be much wider than r²SCAN's.", "The ground state's two gaps alone don't show whether spin–orbit coupling has inverted the bands.", "r²SCAN can choose the wrong magnetic order, or give one to a crystal that really has none."], "caution": "Some of these results are doubtful; see the notes after them.", "structure": {"cell": {"a": 3.768, "b": 5.744, "c": 11.507}, "sites": [["Eu", "4i", 0, 0, 0.3223], ["Th", "2a", 0, 0, 0], ["H", "4h", 0, 0.2345, 0.5], ["H", "4j", 0.5, 0, 0.1443], ["H", "8l", 0, 0.2599, 0.1522]], "relaxed_in": "r²SCAN", "starting_structure": "a guess, made by putting other elements into another crystal's structure, and relaxing or resizing it with learned potentials"}, "values": {"neel_temperature_K": null, "mean_field_temperature_K": null, "curie_weiss_temperature_K": 31, "model_keeps_the_order": false, "magnon_bandwidth_meV": null, "mean_spins_with_what_they_induce_μB": {"Eu": 7.0}, "chief_couplings": [{"pair": "Eu–Eu", "distance_Å": 3.77, "neighbours": 2, "spins": "parallel", "J_meV": 1.47}, {"pair": "Eu–Eu", "distance_Å": 3.82, "neighbours": 4, "spins": "parallel", "J_meV": 1.0}, {"pair": "Eu–Eu", "distance_Å": 4.09, "neighbours": 1, "spins": "opposed", "J_meV": 0.35}, {"pair": "Eu–Eu", "distance_Å": 5.56, "neighbours": 2, "spins": "opposed", "J_meV": -0.21}, {"pair": "Eu–Eu", "distance_Å": 5.74, "neighbours": 2, "spins": "parallel", "J_meV": 0.36}, {"pair": "Eu–Eu", "distance_Å": 6.7, "neighbours": 8, "spins": "opposed", "J_meV": 0.02}]}, "ground_state": {"method": "r²SCAN", "program": "dft", "energy_above_hull_meV_per_atom": 0, "magnetic_order": "antiferromagnetic"}, "notes_on_the_results": {"notes": ["Europium's couplings are weak, so they can be sensitive to the PAW data, to the U, and to the orbitals on which that acts, which here are orthogonalised pseudo-atomic ones.", "In this calculation it is an insulator.", "All of one atom's couplings add up to: Eu +7.46 meV. In such a sum each counts as positive where it favours this order. The model fades them out between 7 and 14 Å, and each sum is of the faded ones, though the chief couplings are given whole. In the model, parallel spins lie 0.27 meV per spin below this order, with the structure held.", "Cooled in UppASD, the model ends in another collinear order, 0.27 meV per spin below this order. That gain is 6.8% of the cooled state's energy. In that state the Eu–Eu pairs at 4.09 Å that are opposed in this order have a mean cosine of +1.00, and the Eu–Eu pairs at 5.56 Å that are opposed in this order have a mean cosine of +1.00.", "In a classical Monte Carlo (UppASD) the cooled state orders at 20 K, against 31 K in mean field. Since that state isn't the collinear order that was calculated, neither of its temperatures is given as a value. Couplings from small turns may not hold so far from the calculated order, so they suggest only that turning some spins would lower it.", "The response is on a k-mesh of 72 points, with a smearing of 0.05 eV."]}, "run_times": {"this_property": ["r²SCAN+U single point (22 atoms, 64 k-points, spin-polarised, light settings): 33 s on 4 vCPUs (Intel Xeon).", "r²SCAN+U single point with exchange couplings (22 atoms, 72 k-points, spin-polarised): 5.2 min on 16 vCPUs (Intel Xeon).", "UppASD, classical Heisenberg Monte Carlo temperature scan with the model's ground state (4 spins and 372 couplings per cell, supercells of some thousands of spins): 3.9 min on 2 vCPUs (AMD EPYC).", "Together these used 93 vCPU-minutes."]}}